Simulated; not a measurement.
{"material": "amorphous B₃₆N₂₇H₂₁Si₁₆ at 2.786 g/cm³", "nominal_atomic_percent": {"B": 36.0, "H": 21.0, "N": 27.0, "Si": 16.0}, "how_its_cells_were_made": "Learned potentials (NEPs) cooled 6 melts of about 118 atoms (starting temperature 3400 to 4000 K) at 7.3 to 8.8 K/ps, at the stated density. Of several coolings of each, the amorphous one of lowest energy was annealed by the learned potential PET-MAD. The amorphous ones were 6 from NEP89. VASP, in r²SCAN+rVV10 without spin, then relaxed each glass's atoms at 0 K. Springs hindered gas molecules from forming while it was hot. The density is an input. So fast a quench leaves far more dangling bonds than a real film has, and the composition may really crystallise or unmix.", "cell": "Number 6 of 6. One cell's values scatter about the glass's.", "atoms_in_the_cell": {"B": 41, "H": 24, "N": 31, "Si": 18}, "structure": {"method": "A learned potential's quench, last relaxed in r²SCAN+rVV10 by our DFT code.", "cubic_cell_side_angstrom": 9.431, "positions_angstrom": {"B": [[1.48, 0.25, 4.25], [4.52, 6.29, 6.66], [3.07, 3.73, 7.07], [6.94, 4.92, 3.92], [2.09, 9.15, 0.39], [0.37, 6.32, 4.26], [0.53, 8.23, 5.03], [1.31, 7.92, 1.28], [4.51, 9.31, 0.52], [1.49, 3.09, 4.56], [1.0, 4.35, 5.69], [4.64, 7.91, 3.27], [0.92, 7.64, 7.53], [4.12, 0.92, 4.88], [1.61, 1.83, 8.77], [5.73, 1.42, 4.36], [5.59, 9.34, 5.01], [7.64, 1.41, 8.02], [3.58, 7.64, 8.44], [3.63, 5.31, 9.04], [6.07, 6.38, 2.12], [8.16, 0.03, 9.23], [5.28, 4.17, 0.86], [3.63, 6.73, 1.56], [8.33, 2.18, 5.09], [6.69, 1.3, 2.83], [0.53, 1.67, 4.56], [1.84, 3.8, 0.04], [7.75, 2.68, 2.45], [0.16, 8.79, 6.73], [4.31, 4.88, 7.51], [2.8, 0.11, 5.48], [0.48, 5.98, 9.43], [8.05, 9.23, 7.32], [8.62, 5.65, 2.17], [1.73, 5.71, 7.69], [7.56, 3.47, 3.97], [6.67, 2.63, 5.27], [5.61, 6.46, 0.12], [1.06, 0.31, 5.74], [0.37, 2.68, 5.84]], "H": [[9.32, 0.22, 0.07], [7.86, 3.31, 1.46], [3.27, 1.64, 2.88], [1.31, 1.0, 7.98], [7.9, 7.98, 1.8], [0.63, 7.18, 0.44], [9.39, 2.77, 0.4], [1.83, 0.01, 3.15], [5.53, 8.83, 0.12], [6.51, 0.37, 2.1], [4.87, 0.34, 2.53], [1.15, 1.29, 1.36], [0.97, 2.09, 6.73], [6.15, 3.56, 5.89], [6.15, 5.32, 4.73], [5.55, 4.68, 7.43], [2.21, 7.1, 2.94], [8.6, 4.74, 4.85], [7.81, 8.35, 0.05], [2.55, 5.35, 3.51], [4.03, 4.44, 0.46], [3.39, 9.22, 2.34], [3.63, 8.07, 3.86], [6.22, 7.47, 1.58]], "N": [[6.03, 5.39, 1.05], [1.52, 7.09, 4.72], [4.62, 6.44, 2.69], [9.33, 5.32, 5.37], [4.34, 3.9, 4.36], [4.04, 6.47, 5.37], [8.75, 5.39, 0.74], [6.27, 3.53, 9.31], [6.66, 6.57, 8.62], [0.23, 6.34, 7.94], [2.37, 7.14, 7.48], [0.56, 2.97, 9.02], [4.13, 6.66, 0.14], [1.95, 1.16, 0.75], [7.26, 1.17, 9.39], [4.76, 7.74, 7.34], [2.37, 7.12, 1.93], [0.35, 5.51, 2.96], [5.84, 8.16, 4.14], [4.36, 9.0, 2.11], [8.88, 7.69, 4.09], [2.15, 3.58, 1.51], [1.89, 4.64, 6.72], [2.79, 2.8, 8.41], [3.3, 8.89, 9.11], [7.9, 4.4, 7.62], [7.22, 6.76, 6.08], [4.59, 1.41, 0.45], [4.91, 3.25, 1.91], [7.29, 6.02, 2.98], [1.99, 5.24, 9.11]], "Si": [[3.96, 5.47, 4.04], [6.99, 0.86, 6.08], [6.23, 2.06, 0.95], [6.06, 3.11, 7.59], [5.59, 3.16, 3.48], [8.7, 1.16, 3.09], [3.34, 2.25, 1.55], [4.26, 1.82, 8.15], [9.14, 8.43, 2.43], [1.44, 4.17, 2.94], [7.33, 5.04, 9.24], [2.77, 7.54, 5.71], [3.33, 2.78, 5.25], [6.62, 7.77, 7.39], [7.23, 7.26, 4.41], [8.45, 5.81, 6.78], [8.88, 2.92, 7.59], [4.38, 9.42, 6.73]]}}, "density": {"method": "It's an input.", "g_per_cm3": 2.79}, "pressure": {"method": "The static pressure at that density, in r²SCAN+rVV10 by our DFT code.", "known_error": "It was within 1.5 GPa of VASP's in 19 films. It depends on the quench, and isn't a prediction of a deposited film's stress.", "caution": "Some of these results are doubtful; see the notes after them.", "gpa": 12.5, "notes_on_the_results": {"caution": ["At this density the quenched network is strongly compressed, so the values below aren't those of a film that is free of stress."]}}, "thermal_conductivity": {"method": "Calculated by the harmonic theory of Allen and Feldman, in r²SCAN+rVV10 without spin, by our plane-wave PAW DFT code. That relaxed the cell's atoms again at its volume, to 0.003 eV/Å, and found its force constants by perturbation theory, at 500 eV and the k-point (¼, ¼, ¼). They were interpolated to 4×4×4 wavevectors, with the long-ranged forces of the Born charges. A mode's diffusivity sums its couplings to the others by the heat flux, and we gave that sum's delta function a Gaussian's standard deviation of 2.1 meV, which is four spacings of the lower half of the modes. The modes have Bose–Einstein statistics, and the structure is frozen at every temperature. Anharmonicity, the long free paths of sound waves, any electrons' heat and a film's interfaces are left out.", "known_error": "It failed its check, and can read far too low. For 17 films of silicon nitride, silicon and carbon at room temperature, it gave a median 0.7 of the measured value, and 0.4 to 1.0 for eight in ten. It told them apart no better than one constant does. Hydrogenated silicon came out at a third of the measured value, and a bulk diamond-like carbon at under a tenth. Three carbon films read 0.8 to 1.5 at room temperature, and 0.4 to 0.9 at 100 K.", "cautions": ["Some of these results are doubtful; see the notes after them."], "at_300_k_w_per_m_k": 1.24, "along_x_y_and_z_at_300_k_w_per_m_k": [1.25, 1.25, 1.23], "by_temperature_w_per_m_k": {"100 K": 0.43, "150 K": 0.708, "200 K": 0.933, "250 K": 1.11, "300 K": 1.24, "400 K": 1.43, "500 K": 1.54, "600 K": 1.61}, "notes_on_the_results": {"cautions": ["In this cell, halving or doubling the Gaussian changes the value at 100 K by 19%."]}}, "dielectric_response": {"method": "Perturbation theory in r²SCAN+rVV10 by our DFT code, on a shifted 2×2×2 mesh, with the ions' part from the harmonic modes at Γ. One soft mode can dominate that part in a cell.", "known_error": "These weren't checked against measurements, and defect levels in a quenched cell's gap can inflate them. In 16 cells the electronic constant was a median 7% above that of a method in VASP, and the static one 11%.", "electronic_dielectric_constant": 8.86, "static_dielectric_constant": 15.1, "mean_born_charges_e": {"B": 0.87, "H": -0.21, "N": -2.62, "Si": 2.81}}, "run_times": ["r²SCAN+rVV10 relaxation, perturbation theory with a field and Allen–Feldman sums in our DFT code (114 atoms): 497 s on 16 vCPUs (AMD EPYC)."]}